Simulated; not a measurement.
{"material": "Zn(0001) on GaN(10−10) (wurtzite structure)", "family": "metal films on covalent crystals", "design": {"metal": "Zn(0001)", "substrate": "GaN(10-10)"}, "interface": "Zn(0001) on GaN(10−10) (wurtzite structure)", "metal_structure": "hcp", "model": "A clean film on a clean face, at 0 K. It is strained to a common cell with at least six of its atoms to a layer, and never to a smaller one or a multiple of that, even where the two lattices match, so it usually meets the face at many different sites. The work of adhesion is the work to part them, or twice the metal's surface energy if that is less. The contact angle follows from it by the Young–Dupré equation.", "method": "r²SCAN+rVV10 with PAW at 450 eV, in the DFT code. The learned potential PET-MAD searched for the face's reconstruction and the film's placing, and DFT relaxed the lowest that it found, with the ceramic's lower half held and the film's outer layers rigid. There is no dipole correction. Each material's crystal and surface energy, and an insulator's band edges, were calculated once beforehand, and aren't among this design's timed runs.", "check_against_measurements": {"summary": "This method failed its check. The work of adhesion was compared with published wetting, mostly read at second hand. Nearly all is of liquid drops, whose works were divided by 0.78, the median ratio of the liquids' measured tensions to the calculated surface energies. On 27 pairs, changes were 0.65 J/m² off, where 0.45 was allowed and predicting none gives 0.61, and the values were 0.7 J/m² too high on average, perhaps because the measured faces were oxidised. Changes of metal on one crystal were 0.44 off, against 0.70, and changes of crystal 0.92, against 0.36. The angle was not scored, and the height and the barrier are unchecked. Only six of the listed crystals were compared, and no film of Sb, Bi or a compound.", "properties": {}}, "work_of_adhesion_J_per_m2": 1.15, "work_to_part_J_per_m2": 1.27, "work_to_part_before_sides_relax_J_per_m2": 2.36, "work_to_part_by_PET_MAD_J_per_m2": 1.13, "given_back_as_sides_relax_J_per_m2": {"film": 0.61, "ceramic": 0.48}, "contact_angle_degrees": 0, "metal_surface_energy_J_per_m2": 0.58, "ceramic_surface_energy_mean_of_both_faces_J_per_m2": 2.07, "first_layer_above_highest_ceramic_atom_angstrom": 2.31, "first_layer_to_nearest_ceramic_atom": {"Zn–Ga": {"least_angstrom": 2.56, "mean_angstrom": 2.95, "film_atoms": 8, "film_atoms_near_the_least": 4, "near_means_within_angstrom": 0.35}, "Zn–N": {"least_angstrom": 1.98, "mean_angstrom": 2.9, "film_atoms": 8, "film_atoms_near_the_least": 3, "near_means_within_angstrom": 0.35}}, "in_the_top_angstrom_of_a_cell_of_the_bare_face": "2 N and 2 Ga", "area_angstrom2": 49.3, "film_principal_strains": [0.0509, -0.0119], "angle_as_laid_between_film_shortest_in_plane_bond_and_face_shortest_repeat_degrees": 28.5, "k_mesh": [5, 3, 1], "electron_barrier_with_HSE06_edges_eV": 1.27, "ceramic_HSE06_gap_on_its_mesh_eV": 3.25, "barrier_range_over_the_middle_atoms_eV": 0.4, "barrier_definition": "The bulk's HSE06 conduction edge, lined up on the electrostatic potential at the slab's middle atoms, less the slab's r²SCAN+rVV10 Fermi level. The range is the span of those atoms' line-ups. That span is between single sites of a thin, relaxed slab, and isn't the mean's error. In 173 test designs the innermost atoms alone moved the mean by at most about 0.25 eV.", "bulk_HSE06_and_r2SCAN_edges_seconds_on_16_CPUs": 12, "structure_relaxed_by_PET_MAD": {"cell_angstrom": [[0.0, 5.173, 0.0], [-9.529, 0.0, 0.0], [0.0, 0.0, 26.986]], "elements": ["Ga", "Ga", "Ga", "N", "N", "N", "Ga", "Ga", "Ga", "N", "N", "N", "Ga", "Ga", "Ga", "N", "N", "N", "Ga", "Ga", "Ga", "N", "N", "N", "Ga", "Ga", "Ga", "N", "N", "N", "Ga", "Ga", "Ga", "N", "N", "N", "Zn", "Zn", "Zn", "Zn", "Zn", "Zn", "Zn", "Zn", "Zn", "Zn", "Zn", "Zn", "Zn", "Zn", "Zn", "Zn", "Zn", "Zn", "Zn", "Zn", "Zn", "Zn", "Zn", "Zn", "Zn", "Zn", "Zn", "Zn", "Zn", "Zn", "Zn", "Zn"], "positions_angstrom": [[-6.354, 0.158, 5.717], [-3.177, 0.158, 5.717], [-0.001, 0.158, 5.717], [-6.354, 1.953, 5.5], [-3.178, 1.953, 5.5], [-0.002, 1.953, 5.5], [-4.766, 2.57, 6.298], [-1.59, 2.57, 6.298], [-7.942, 2.57, 6.298], [-4.765, 4.512, 6.34], [-1.589, 4.512, 6.34], [-7.942, 4.512, 6.34], [-4.764, 0.008, 8.232], [-1.588, 0.008, 8.232], [-7.941, 0.008, 8.232], [-4.764, 1.957, 8.232], [-1.588, 1.957, 8.232], [-7.941, 1.957, 8.232], [-6.353, 2.578, 9.122], [-3.176, 2.578, 9.116], [0.002, 2.584, 9.132], [-6.353, 4.529, 9.102], [-3.177, 4.527, 9.099], [-0.001, 4.542, 9.143], [-6.353, 5.168, 10.939], [-3.186, 5.165, 10.935], [-0.004, 5.18, 11.012], [-6.36, 1.939, 11.0], [-3.172, 1.936, 10.985], [0.006, 1.961, 11.03], [-4.761, 2.572, 11.885], [-1.596, 2.614, 11.891], [-7.929, 2.623, 11.919], [-4.768, 4.502, 11.793], [-1.623, 4.54, 11.859], [-7.917, 4.551, 11.861], [-14.302, 7.236, 14.478], [-14.357, 4.752, 13.731], [-11.5, 5.274, 13.686], [-9.549, 6.764, 14.464], [-11.837, 2.598, 14.505], [-9.572, 4.148, 14.914], [-17.158, 5.28, 13.705], [-16.781, 2.733, 14.619], [-15.466, 5.411, 15.952], [-15.271, 2.865, 16.84], [-12.985, 4.348, 15.963], [-10.691, 5.513, 16.818], [-13.008, 6.8, 16.84], [-10.588, 2.898, 16.899], [-17.521, 4.151, 16.918], [-17.684, 6.702, 16.886], [-14.542, 6.755, 19.116], [-14.542, 4.168, 19.116], [-12.16, 5.461, 19.116], [-9.778, 6.755, 19.116], [-12.16, 2.875, 19.116], [-9.778, 4.168, 19.116], [-16.924, 5.461, 19.116], [-16.924, 2.875, 19.116], [-15.336, 5.461, 21.486], [-15.336, 2.875, 21.486], [-12.954, 4.168, 21.486], [-10.572, 5.461, 21.486], [-12.954, 6.755, 21.486], [-10.572, 2.875, 21.486], [-17.718, 4.168, 21.486], [-17.718, 6.755, 21.486]]}, "structure_relaxed_by_DFT": {"cell_angstrom": [[0.0, 5.173, 0.0], [-9.529, 0.0, 0.0], [0.0, 0.0, 26.986]], "elements": ["Ga", "Ga", "Ga", "N", "N", "N", "Ga", "Ga", "Ga", "N", "N", "N", "Ga", "Ga", "Ga", "N", "N", "N", "Ga", "Ga", "Ga", "N", "N", "N", "Ga", "Ga", "Ga", "N", "N", "N", "Ga", "Ga", "Ga", "N", "N", "N", "Zn", "Zn", "Zn", "Zn", "Zn", "Zn", "Zn", "Zn", "Zn", "Zn", "Zn", "Zn", "Zn", "Zn", "Zn", "Zn", "Zn", "Zn", "Zn", "Zn", "Zn", "Zn", "Zn", "Zn", "Zn", "Zn", "Zn", "Zn", "Zn", "Zn", "Zn", "Zn"], "positions_angstrom": [[-6.354, 0.158, 5.717], [-3.177, 0.158, 5.717], [-0.001, 0.158, 5.717], [-6.354, 1.953, 5.5], [-3.178, 1.953, 5.5], [-0.002, 1.953, 5.5], [-4.766, 2.57, 6.298], [-1.59, 2.57, 6.298], [-7.942, 2.57, 6.298], [-4.765, 4.512, 6.34], [-1.589, 4.512, 6.34], [-7.942, 4.512, 6.34], [-4.764, 0.008, 8.232], [-1.588, 0.008, 8.232], [-7.941, 0.008, 8.232], [-4.764, 1.957, 8.232], [-1.588, 1.957, 8.232], [-7.941, 1.957, 8.232], [-6.353, 2.58, 9.121], [-3.178, 2.581, 9.115], [0.001, 2.584, 9.141], [-6.352, 4.528, 9.086], [-3.178, 4.527, 9.08], [0.0, 4.541, 9.13], [-6.348, 5.167, 10.932], [-3.193, 5.169, 10.922], [-0.003, 5.185, 11.008], [-6.363, 1.936, 10.976], [-3.18, 1.937, 10.965], [-0.0, 1.964, 11.034], [-4.77, 2.568, 11.882], [-1.615, 2.622, 11.887], [-7.921, 2.622, 11.914], [-4.766, 4.494, 11.77], [-1.625, 4.546, 11.815], [-7.915, 4.547, 11.832], [-14.315, 7.178, 14.381], [-14.325, 4.682, 13.738], [-11.562, 5.198, 13.676], [-9.581, 6.614, 14.553], [-11.841, 2.567, 14.425], [-9.595, 4.028, 14.756], [-17.124, 5.215, 13.706], [-16.818, 2.655, 14.526], [-15.396, 5.43, 15.986], [-15.252, 2.858, 16.726], [-12.966, 4.21, 16.052], [-10.627, 5.403, 16.743], [-12.974, 6.72, 16.703], [-10.578, 2.805, 16.781], [-17.549, 4.151, 16.736], [-17.647, 6.7, 16.794], [-14.492, 6.731, 18.953], [-14.492, 4.145, 18.953], [-12.11, 5.438, 18.953], [-9.728, 6.731, 18.953], [-12.11, 2.852, 18.953], [-9.728, 4.145, 18.953], [-16.875, 5.438, 18.953], [-16.875, 2.852, 18.953], [-15.286, 5.438, 21.323], [-15.286, 2.852, 21.323], [-12.904, 4.145, 21.323], [-10.522, 5.438, 21.323], [-12.904, 6.731, 21.323], [-10.522, 2.852, 21.323], [-17.669, 4.145, 21.323], [-17.669, 6.731, 21.323]]}, "work_of_adhesion_is_capped": "The calculated work to part is larger than the metal's own work of cohesion, so the work of adhesion is the latter. The work to part is the interface's, and a margin of under about 0.1 J/m² doesn't settle which would break first.", "run_times": ["search of a film's placings with PET-MAD (68 atoms): 79 s on 16 vCPUs (AMD EPYC).", "r²SCAN+rVV10 relaxation of a slab, 5 runs (32 to 68 atoms): 34 to 310 s each on 16 vCPUs (Intel Xeon).", "r²SCAN+rVV10 levels of a slab (68 atoms): 64 s on 16 vCPUs (Intel Xeon)."]}